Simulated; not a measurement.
{"formula": "La3PdSn3Ge2", "space_group": "P-62m", "property": "Mössbauer parameters", "of": {"nucleus": "119Sn"}, "method": {"name": "r²SCAN", "program": "dft", "known_error": "In our tests its isomer shifts missed 27 measured ones by 0.12 mm/s on average, and its splittings were typically a quarter off, and too large for tin(II)."}, "notes": ["The parameters are for atoms at rest. Velocities are for the γ ray of 23.87 keV. The splitting has the sign of eQVzz, for the excited level's tabulated quadrupole moment Q of −132 mb (Stone, IAEA, INDC(NDS)-0833, 2021).", "The isomer shift is against CaSnO₃ or SnO₂, from the density at the nucleus by a straight line that is fitted to the measured shifts of 27 sites. How well it ranks similar crystals hasn't been tested.", "Spin–orbit coupling is left out, which can move the gradients at and beside Sn. In our tests it moved some heavy elements' by next to nothing, and Bi's in Bi₂Se₃ by over half."], "structure": {"cell": {"a": 7.723, "c": 4.456}, "sites": [["La", "3f", 0.401, 0, 0], ["Pd", "1a", 0, 0, 0], ["Sn", "3g", 0.7599, 0, 0.5], ["Ge", "2d", "1/3", "2/3", 0.5]], "relaxed_in": "r²SCAN", "starting_structure": "a calculated one from the Alexandria database"}, "values": {"sites": {"Sn": {"isomer_shift_mm_per_s": 2.19, "quadrupole_splitting_mm_per_s": 1.13, "Vzz_1e21_V_per_m2": -12.6, "asymmetry": 0.73, "Vzz_axis": "along c"}}}, "ground_state": {"method": "r²SCAN", "program": "dft", "energy_above_hull_meV_per_atom": 82, "magnetic_order": "none"}, "notes_on_the_results": {"notes": ["By Löwdin's projections, Sn's valence shell holds 1.44 s and 2.64 p electrons, of which the p orbital along the axis of Vzz holds 1.02 electrons, and the two across it 0.81 each on average. These counts move charge from anions to cations, so they compare only between sites with like neighbours, and to about 0.03 electron. In our tests such counts followed large changes of a gradient, but not always those of about 10%. In a few test crystals an s electron was worth about +3.6 mm/s of shift, and a p electron −0.4."]}, "run_times": {"this_property": ["r²SCAN single point with electric field gradients (9 atoms, 2,178 k-points): 30 s on 16 vCPUs (AMD EPYC).", "r²SCAN single point with electric field gradients (9 atoms, 1,134 k-points): 50 s on 4 vCPUs (AMD EPYC).", "r²SCAN single point (9 atoms, 539 k-points): 40 s on 4 vCPUs (AMD EPYC).", "Together these used 14 vCPU-minutes."]}}